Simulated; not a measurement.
{"material": "amorphous Sn₆₇W₁₉Ga₁₄ oxide", "family": "amorphous oxide semiconductors", "design": {"base": "Sn", "second": "Ga", "second_percent": 14, "third": "W", "third_percent": 19, "fourth": null, "fourth_percent": 0}, "nominal_atomic_percent": {"Ga": 4.49, "O": 67.95, "Sn": 21.47, "W": 6.09}, "method": "The learned potential PET-MAD-S 1.6 cooled 6 melts of about 98 atoms (starting temperature 3100 to 3700 K) at 68 to 80 K/ps, with its pressure corrected to DFT's, to 45% of their starting temperature, and then to 300 K in a few ps. r²SCAN+rVV10 then relaxed each glass's atoms and volume at 0 K. Springs kept the hot anions from pairing. So fast a quench leaves more disorder than a real glass has, and the composition may really crystallise or unmix. VASP then calculated the cells in r²SCAN+rVV10 at one k-point, without spin. A cell counts as relaxed if no force is over 0.15 eV/Å. A learned potential proposes how the ions follow a strain or a field, and directions in which it slides are pinned. That can leave one cell's modulus a fifth too high. The moduli are Voigt's averages, an upper bound. Neighbours are counted within 1.32 times the cation's usual distance to its three nearest anions, and their means are over the cations. The mean bond length averages each kind of bond's median. The formation energy is from the elements' crystals and molecules, whose runs had their own cutoff and k-meshes, with no correction. The electrons' responses are plain r²SCAN's. ε∞ is from our DFT code, by perturbation theory on a 3×3×3 mesh, with the cells as VASP had relaxed them. The ions' part of κ is VASP's, with Born charges from a finite field at one k-point. The spectrum is VASP's, of independent electrons on a 3×3×3 mesh, with the empty bands raised by HSE06's shift. Tauc's line is fitted where α is 30,000 to 200,000 per cm, and no gap is given where it ends well below the cells' lowest transitions. The index is at 633 nm, from our DFT code's ε∞, with that spectrum's dispersion.", "check_against_measurements": {"summary": "Against measurements on dense films and bulk glasses of oxides and oxynitrides, this method's mean error, and its root-mean-square error in a change, were: density 1% low and 5% (45 cases); Young's modulus 18% low and 21% (29 cases); index 1% high and 3% (34 cases); dielectric constant κ 3% low and 37% (76 cases); Tauc gap 13% low and 23% (31 cases, and 1 with no value). Over amorphous materials of all sorts, they were 1% high and 2% for 50 bond lengths, and 1% high and 13% for 53 coordination numbers. No formation energy or thermal conductivity was compared. Those cases had ε∞ from VASP's finite field at one k-point, so the index and κ with our DFT code's ε∞ haven't been compared with measurements.", "properties": {"density": {"bar": "met", "least_change_taken_as_resolved": "12%"}, "Young's modulus": {"bar": "missed, with an error in a change of 21% (23% among films), against a bar of 11% and 64% for predicting no change", "least_change_taken_as_resolved": "26%"}, "refractive index": {"bar": "missed, with an error in a change of 4.1% among films, against a bar of 3.5% and 19% for predicting no change", "least_change_taken_as_resolved": "7%"}, "dielectric constant κ": {"bar": "missed, with an error in a change of 37% (45% among films), against a bar of 15% and 90% for predicting no change", "least_change_taken_as_resolved": "57%"}, "mean bond length": {"bar": "missed, with an error in a change of 2.7% among films, against a bar of 2% and 22% for predicting no change", "least_change_taken_as_resolved": "4%"}, "mean coordination number": {"bar": "missed, with an error in a change of 13% (15% among films), against a bar of 10% and 69% for predicting no change", "least_change_taken_as_resolved": "17%"}}}, "density_g_per_cm3": {"mean": 6.494, "standard_error": 0.05, "cells": 6}, "youngs_modulus_gpa": {"mean": 107.674, "standard_error": 2.859, "cells": 6}, "refractive_index": {"mean": 2.078, "standard_error": 0.012, "cells": 4}, "static_dielectric_constant": {"mean": 14.561, "standard_error": 0.97, "cells": 4}, "tauc_gap_ev": {"mean": 3.218, "standard_error": 0.086, "cells": 4}, "mean_coordination": {"mean": 5.556, "standard_error": 0.062, "cells": 6}, "mean_bond_length_angstrom": {"mean": 2.007, "standard_error": 0.002, "cells": 6}, "formation_energy_ev_per_atom": {"mean": -1.866, "standard_error": 0.004, "cells": 6}, "reuss_lower_bound_on_youngs_modulus_gpa": 97.267, "neighbours": {"Ga": {"O": {"number": 4.846, "median_distance_angstrom": 1.916}}, "O": {"Ga": {"number": 0.314, "median_distance_angstrom": 1.916}, "Sn": {"number": 1.828, "median_distance_angstrom": 2.063}, "W": {"number": 0.476, "median_distance_angstrom": 1.851}}, "Sn": {"O": {"number": 5.772, "median_distance_angstrom": 2.063}}, "W": {"O": {"number": 5.306, "median_distance_angstrom": 1.851}}}, "spectrum": {"note": "Near and below the gap it includes the defect states that so fast a quench leaves.", "photon_energy_ev": [2.2, 2.7, 3.2, 3.7, 4.2, 4.7, 5.2, 5.7, 6.2], "epsilon_2": [0.0, 0.003, 0.028, 0.24, 0.68, 1.248, 1.874, 2.771, 3.422]}, "notes_on_the_results": {"remarks": ["HSE06's highest filled and lowest empty levels at Γ, which may be a defect's, lie 2.95, 3.04, 2.68, 3.10 eV apart in the cells. It puts the six levels on each side of the gap 1.11 eV further apart, on average, than r²SCAN does.", "Tauc's line is fitted to the cells' mean r²SCAN spectrum of independent electrons, raised by that much, where α is 30,000 to 200,000 cm⁻¹. α first reaches 10,000 cm⁻¹ at 3.50 eV and 100,000 cm⁻¹ at 4.55 eV.", "The cells' own indices are 2.062, 2.067, 2.114, 2.069, and those cells' mean density is 6.429 g/cm³."]}, "run_times": ["r²SCAN response to a field in our DFT code, 4 runs (97 to 102 atoms): 28 to 31 s each on one H100."]}